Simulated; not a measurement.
{"formula": "Ca3Ga2Ge3O12", "space_group": "Ia-3d", "property": "electric field gradients and quadrupole couplings", "method": {"name": "r²SCAN", "program": "dft", "known_error": "In our tests on 74 crystals, 83 quadrupole couplings of various elements lay typically 10% from the measured ones, and within 25% four times in five, though small ones can be far off."}, "notes": ["The gradients are for atoms at rest. Vzz is the tensor's principal value of largest size. A coupling is the size of eQVzz/h, for the isotope's tabulated quadrupole moment Q (Stone, IAEA, INDC(NDS)-0833, 2021).", "The remaining notes are on the crystal's structure and ground state.", "The gap in r²SCAN is typically 20 to 30% too narrow, by our tests."], "structure": {"cell": {"a": 12.254}, "sites": [["Ca", "24c", 0.125, 0, 0.25], ["Ga", "16a", 0, 0, 0], ["Ge", "24d", 0.375, 0, 0.25], ["O", "96h", 0.0335, 0.0503, 0.6507]], "relaxed_in": "r²SCAN", "starting_structure": "a measured one from the Crystallography Open Database"}, "values": {"sites": {"Ca": {"Vzz_1e21_V_per_m2": -2.35, "asymmetry": 0.11, "isotope": "43Ca", "quadrupole_coupling_size_MHz": 2.32, "highest_NQR_line_MHz": 0.497}, "Ga": {"Vzz_1e21_V_per_m2": 1.43, "asymmetry": 0.0, "Vzz_axis": "along ⟨111⟩", "isotope": "69Ga", "quadrupole_coupling_size_MHz": 5.93, "highest_NQR_line_MHz": 2.97}, "Ge": {"Vzz_1e21_V_per_m2": -3.76, "asymmetry": 0.0, "isotope": "73Ge", "quadrupole_coupling_size_MHz": 17.8, "highest_NQR_line_MHz": 2.97}, "O": {"Vzz_1e21_V_per_m2": 10.4, "asymmetry": 0.4, "isotope": "17O", "quadrupole_coupling_size_MHz": 6.44, "highest_NQR_line_MHz": 1.88}}}, "ground_state": {"method": "r²SCAN", "program": "dft", "energy_above_hull_meV_per_atom": 0, "magnetic_order": "none"}, "notes_on_the_results": {"notes": ["Among the atoms of Ga, Vzz lies along 4 different directions.", "By Löwdin's projections, Ga's p orbital along the axis of Vzz holds 0.43 electrons, and the two across it 0.44 each on average. These counts move charge from anions to cations, so they compare only between sites with like neighbours, and to about 0.03 electron. In our tests an imbalance of under 0.2 electron followed the gradient poorly."]}, "run_times": {"this_property": ["r²SCAN single point with electric field gradients (80 atoms, 4×4×4 k-mesh): 24 s on 16 vCPUs (AMD EPYC).", "r²SCAN single point (80 atoms, 4×4×4 k-mesh): 44 s on 16 vCPUs (AMD EPYC).", "Together these used 18 vCPU-minutes."]}}